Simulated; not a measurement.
{"formula": "AgSb2F12", "space_group": "P-1", "property": "relaxed structure and formation energy", "method": {"name": "r²SCAN+rVV10", "program": "dft", "known_error": "On layered crystals in our tests, it missed measured formation enthalpies by 0.08 eV per atom and volumes by 1.9% on average; but in 131 F-rich crystals, r²SCAN+rVV10, mostly without a U, made every volume smaller than the measured one, by 6% on average. Its competing phases and elements may have used any of our builds. Put on one zero, their energies agreed within 0.13 meV per atom in nine of ten, but about one magnetic run in fifty ended in another state."}, "notes": ["A learned potential took the relaxation's first steps, and DFT finished it. No distortion of lower symmetry was looked for, except any that an order of spins or orbitals brings, so the crystal may be unstable against one.", "The values with spin–orbit coupling rest on a further run, with no atom moved and the spins started along c. All the others leave it out.", "The hull is built from a list of measured and predicted phases of these elements, in the same method. Most of those were relaxed by a learned potential and then loosely by DFT, which in a few left the potential's cell as it was.", "In our tests the cohesive energies of 22 transition metals missed by 0.4 eV per atom on average, and a compound carries its elements' errors in proportion.", "A label such as F1 counts that element's sites, in the structure's order.", "The formation energy is relative to fcc Ag, rhombohedral Sb and F₂ molecules.", "Our list of phases has no other structure of this formula, so none was compared.", "Its gap is called direct or indirect in the zone of the magnetic cell, which is twice as large as the crystal's primitive cell and folds its bands.", "Without a U, the gap in r²SCAN+rVV10 of a compound with moments on an open d shell can be several times too narrow.", "r²SCAN+rVV10 can choose the wrong magnetic order, or give one to a crystal that really has none."], "caution": "Some of these results are doubtful; see the notes after them.", "structure": {"cell": {"a": 5.01, "b": 5.343, "c": 8.515, "alpha": 76.81, "beta": 89.74, "gamma": 68.05}, "sites": [["Ag", "1a", 0, 0, 0], ["Sb", "2i", 0.2392, 0.5262, 0.7273], ["F", "2i", 0.1507, 0.2515, 0.2742], ["F", "2i", 0.1736, 0.2762, 0.6274], ["F", "2i", 0.1991, 0.2896, 0.9352], ["F", "2i", 0.3068, 0.7428, 0.8704], ["F", "2i", 0.3091, 0.7527, 0.546], ["F", "2i", 0.3623, 0.6954, 0.2214]], "relaxed_in": "r²SCAN+rVV10", "before_relaxation": {"source": "a measured one from the Crystallography Open Database", "space_group": "P-1", "cell": {"a": 5.224, "b": 5.467, "c": 8.779, "alpha": 75.78, "beta": 89.02, "gamma": 65.29}, "sites": [["Ag", "1a", 0, 0, 0], ["Sb", "2i", 0.2322, 0.513, 0.734], ["F", "2i", 0.1521, 0.2721, 0.2742], ["F", "2i", 0.1906, 0.273, 0.6338], ["F", "2i", 0.1922, 0.2728, 0.931], ["F", "2i", 0.2739, 0.7253, 0.8719], ["F", "2i", 0.2935, 0.7401, 0.5606], ["F", "2i", 0.3791, 0.708, 0.2101]]}}, "values": {"formation_energy_eV_per_atom": -2.262, "energy_above_hull_meV_per_atom": 0, "cohesive_energy_eV_per_atom": 3.56, "band_gap_eV": 1.14, "gap_is_direct": true, "least_direct_gap_eV": 1.14, "density_g_per_cm3": 4.69, "volume_Å3_per_atom": 13.67, "magnetic_order": "antiferromagnetic", "kind_of_order_is_decided_in_this_method": false, "net_moment_μB_per_formula_unit": 0.0, "formation_energy_with_spin_orbit_eV_per_atom": -2.257, "band_gap_with_spin_orbit_eV": 1.13, "dimensions_of_bonding": 2, "is_polar": false, "nearest_neighbours_Å": {"Sb–F": 1.85, "Ag–F": 2.11}, "neighbours": {"Ag": "6 F (2 at 2.11, 2 at 2.14 and 2 at 2.43 Å) [AgF₆ octahedron, uneven bonds, angles 80 to 100°]", "Sb": "6 F at 1.85 to 1.98 Å [SbF₆ octahedron, angles 83 to 98°]", "F1, F2 and F5": "1 Sb at 1.85 to 1.87 Å", "F3 and F4": "1 Sb at 1.97 to 1.98 Å and 1 Ag at 2.11 to 2.14 Å (Sb–F–Ag 128 to 134°)", "F6": "1 Sb at 1.89 Å and 1 Ag at 2.43 Å (Sb–F–Ag 144°)"}, "shortest_distances_of_other_pairs_Å": {"Ag–Sb": 3.69}, "lowest_mixture_of_other_formulas": [{"formula": "AgSbF7", "space_group": "Pnma", "share_of_atoms": 0.6, "formation_energy_eV_per_atom": -2.113, "structure_is_by_analogy": true}, {"formula": "SbF5", "space_group": "I4/m", "share_of_atoms": 0.4, "formation_energy_eV_per_atom": -2.438, "structure_is_by_analogy": true}], "energy_above_that_mixture_meV_per_atom": -19}, "measured": ["Measured at an unlisted temperature: a = 5.224 Å, b = 5.467 Å, c = 8.779 Å, α = 75.78°, β = 89.02° and γ = 65.29° (Journal of the Chemical Society. Dalton Transactions, Inorganic Chemistry, page 2379, 1987; COD 4027805). The relaxed volume is 6.7% smaller. In the measured cell, the relaxed fractional coordinates put every atom within 0.23 Å of its measured place.", "Measured: volume 14.65 Å³/atom (diffraction)."], "notes_on_the_results": {"notes": ["The lowest orders that were compared lie within 1 meV per magnetic atom of each other, so in this method the crystal would order only below about 10 K, if at all, unless other pairs of spins couple more strongly.", "Its volume ends 7% smaller than in the measured structure from which it began. The calculation leaves out thermal and zero-point expansion.", "Through its 6 F, Ag shares corners with 6 Sb. Through its 6 F, Sb shares corners with 3 Ag.", "The strongest bonds, judged by their lengths, form layers, and the shortest contact between those is F–F at 2.83 Å.", "The magnetic order is undecided, since the lowest states are too close to rank with confidence.", "The gap depends on the order: in r²SCAN+rVV10 and on the same k-points, another state, with a net moment of 1.0 μB per formula unit, has a gap that is 0.10 eV narrower."]}, "run_times": {"relaxation_and_ground_state": ["r²SCAN+rVV10 single point, 13 runs (spin-polarised): from 4 s (15 atoms, 48 k-points) to 13 s (15 atoms, 64 k-points, light settings) on 16 vCPUs, summing to 1.8 min.", "r²SCAN+rVV10 single point (15 atoms, 48 k-points, light settings): 11 s on 4 vCPUs (AMD EPYC).", "r²SCAN+rVV10 relaxation, 4 runs (spin-polarised): from 22 s (15 atoms, 48 k-points, 10 steps) to 40 s (15 atoms, 216 k-points, 2 steps) on 16 vCPUs, summing to 2.0 min.", "r²SCAN+rVV10 single point with band energies, 3 runs (30 atoms, spin-polarised): from 14 s (18 k-points, bands at 13 k-points) to 77 s (112 k-points, bands at 105 k-points) on 16 vCPUs, summing to 2.3 min.", "r²SCAN+rVV10+SOC single point with band energies (30 atoms, 18 k-points, bands at 13 k-points): 4.3 min on 16 vCPUs (AMD EPYC).", "Together these used 2.8 vCPU-hours."]}}